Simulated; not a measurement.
{"formula": "CeAgSn", "space_group": "P6_3mc", "property": "Mössbauer parameters", "of": {"nucleus": "119Sn"}, "method": {"name": "r²SCAN", "program": "dft", "known_error": "In our tests its isomer shifts missed 27 measured ones by 0.12 mm/s on average, and its splittings were typically a quarter off, and too large for tin(II)."}, "notes": ["The parameters are for atoms at rest. Velocities are for the γ ray of 23.87 keV. The splitting has the sign of eQVzz, for the excited level's tabulated quadrupole moment Q of −132 mb (Stone, IAEA, INDC(NDS)-0833, 2021).", "The hyperfine field rests on the calculated magnetic order, leaves out its orbital and dipolar parts, and isn't given as a value. At Sb in Pd₂MnSb it was 15% too large (Phys. Rev. C 13, OSTI 7362589).", "The isomer shift is against CaSnO₃ or SnO₂, from the density at the nucleus by a straight line that is fitted to the measured shifts of 27 sites. How well it ranks similar crystals hasn't been tested.", "Spin–orbit coupling is left out, which can move the gradients at and beside Ce and Sn. In our tests it moved some heavy elements' by next to nothing, and Bi's in Bi₂Se₃ by over half.", "The gradients are those of the magnetic state, whose order, uneven filling of the orbitals or slight distortion can give a site a gradient or an asymmetry that the structure's symmetry forbids.", "The remaining notes are on the crystal's structure and ground state.", "r²SCAN leaves the 4f electron of trivalent Ce at the Fermi level, which can make an insulator a metal. A partly filled 4f shell has several states in r²SCAN, and a calculation can end in one that is up to 0.1 eV per atom above the lowest.", "r²SCAN can give a metal moments that are too large, or that the real one lacks, and can choose the wrong order."], "caution": "The crystal's structure or ground state is in some doubt; see the notes after the results.", "structure": {"cell": {"a": 4.806, "c": 7.764}, "sites": [["Ce", "2a", 0, 0, 0], ["Ag", "2b", "1/3", "2/3", 0.2007], ["Sn", "2b", "1/3", "2/3", 0.7803]], "relaxed_in": "r²SCAN", "starting_structure": "a calculated one from the Materials Project"}, "values": {"sites": {"Sn": {"isomer_shift_mm_per_s": 1.82, "quadrupole_splitting_mm_per_s": -0.38, "Vzz_1e21_V_per_m2": 4.57, "asymmetry": 0.02, "Vzz_axis": "along c", "contact_hyperfine_field_T": null}}}, "ground_state": {"method": "r²SCAN", "program": "dft", "energy_above_hull_meV_per_atom": 0, "magnetic_order": "antiferromagnetic"}, "notes_on_the_results": {"notes": ["At Sn the calculation gives a contact hyperfine field of size 2.0 T.", "By Löwdin's projections, Sn's valence shell holds 1.43 s and 3.30 p electrons, of which the p orbital along the axis of Vzz holds 1.07 electrons, and the two across it 1.11 each on average. These counts move charge from anions to cations, so they compare only between sites with like neighbours, and to about 0.03 electron. In our tests an imbalance of under 0.2 electron followed the gradient poorly. In a few test crystals an s electron was worth about +3.6 mm/s of shift, and a p electron −0.4.", "The remaining notes are on the crystal's structure and ground state.", "Learned potentials relaxed some other structures of this formula and put them higher, and DFT didn't calculate them, so one may still be lower."]}, "run_times": {"this_property": ["r²SCAN single point with electric field gradients, 2 runs (12 atoms, spin-polarised): 2.1 min (300 k-points) and 2.5 min (600 k-points) on 16 vCPUs (AMD EPYC).", "r²SCAN single point (12 atoms, 350 k-points, spin-polarised): 1.8 min on 16 vCPUs (AMD EPYC).", "Together these used 1.7 vCPU-hours."]}}